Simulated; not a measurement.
{"formula": "BSeF", "space_group": "R3m", "property": "large polarons", "method": {"name": "r²SCAN+rVV10, by Fröhlich's model and Feynman's solution of it, from the band masses, the Born charges and the vibrations at Γ, with the response to a field in r²SCAN", "program": "dft", "known_error": "In our tests on six simple semiconductors and halides, the electrons' coupling lay within 20% of the value that follows from measurements in five (listed by Devreese, arXiv:cond-mat/0004497) and was half of it in CuCl (whose measured phonon we took from memory), and holes, edges of d or f bands and compounds of Pb, Bi or Po weren't tested."}, "notes": ["Spin–orbit coupling is left out. Where an edge is made of the levels of Se, other than s levels, it can change that carrier's mass severalfold, and the other values change with the mass.", "Masses are in electron masses, at the polar phonons' energy from each band edge, and α is the Fröhlich coupling. The model leaves out short-range forces, which can trap a carrier whatever its α.", "Here k is in the reciprocal vectors of the cell that is given.", "The remaining notes are on the crystal's structure and ground state.", "The gap in r²SCAN+rVV10 is typically 20 to 30% too narrow, by our tests."], "values": {"electron_frohlich_coupling": 0.543, "electron_polaron_binding_meV": 46, "electron_polaron_mass_m_e": 0.45, "hole_frohlich_coupling": 0.491, "hole_polaron_binding_meV": 42, "hole_polaron_mass_m_e": 0.61, "mean_longitudinal_polar_phonon_meV": 80}, "structure": {"cell": {"a": 3.276, "c": 15.352}, "sites": [["B", "3a", 0, 0, 0], ["Se", "3a", 0, 0, 0.3932], ["F", "3a", 0, 0, 0.9127]], "relaxed_in": "r²SCAN+rVV10", "starting_structure": "a calculated one from the Alexandria database"}, "ground_state": {"method": "r²SCAN+rVV10", "program": "dft", "energy_above_hull_meV_per_atom": 30, "magnetic_order": "none"}, "notes_on_the_results": {"notes": ["ε∞ is 4.46 and ε₀ is 5.70, and 1/ε∞ − 1/ε₀, as a mean over directions, is 0.0471. The longitudinal polar modes that screen most lie between 72 and 155 meV.", "Electrons, at the zone-boundary point k = (0, 0.5, 1): the conductivity mass is 0.38, and α uses ⟨√m⟩² = 0.80. Summed over the polar modes, α is 0.54, and with a mean phonon of 83 meV the length √(ħ/2mω) is 7.6 Å. The polaron is bound by 45.5 meV, and its mass is 0.45. With the band's anisotropy, the coupling adds to the polaron's mass, to first order, as α = 0.97 would in a round band. By direction and band, the masses run from about 0.13 to 9.9 or more, so one mass stands for them only roughly.", "Holes, at Γ: the conductivity mass is 0.54, and α uses ⟨√m⟩² = 0.66, over 2 bands. Summed over the polar modes, α is 0.49, and with a mean phonon of 84 meV the length √(ħ/2mω) is 8.2 Å. The polaron is bound by 41.7 meV, and its mass is 0.61. With the band's anisotropy, the coupling adds to the polaron's mass, to first order, as α = 0.69 would in a round band. By direction and band, the masses run from about 0.14 to 20 or more, so one mass stands for them only roughly. Many carriers would lie further from the edge than the band was followed, so the conductivity mass and the polaron's mass are rough.", "Each band within 0.12 eV of an edge is calculated out to 0.4 Å⁻¹ from it, and interpolated smoothly between the calculated directions. The conductivity mass is from the carriers' mean squared speed in those bands, by Boltzmann's weights. Their kT is set to two fifths of the phonons' energy, so that a parabolic band's current would be carried at that energy.", "For the coupling and the range of masses, a band is taken as a parabola in each direction, which understates α and the polaron's mass where it flattens further out. Where it doesn't reach the phonons' energy, the parabola is fitted where it comes nearest to that, and is rough. In the coupling, a split-off band counts by its Boltzmann factor at 300 K, or is left out if it's over 0.04 eV away and flat in some direction. A polaron's mass is the conductivity mass times the factor that Feynman's whole solution gives for the ellipsoid that best fits its band."]}, "run_times": {"this_property": ["r²SCAN+rVV10 finite-difference Γ-point phonons with their ground state (3 atoms, 196 k-points): 29 s on 4 vCPUs (Intel Xeon).", "r²SCAN DFPT permittivity and Born charges with their ground state (3 atoms, 196 k-points, further k-points of its own for the field's response): 15 s on 4 vCPUs (AMD EPYC).", "r²SCAN+rVV10 single point with band energies, 6 runs (3 atoms, 196 k-points): from 3 s (bands at 12 k-points) to 10 s (bands at 98 k-points) on 4 vCPUs (Intel Xeon), summing to 40 s.", "r²SCAN+rVV10 single point with band energies (3 atoms, 196 k-points, bands at 338 k-points): 13 s on 4 vCPUs (Intel Xeon).", "Together these used 6.5 vCPU-minutes."]}}